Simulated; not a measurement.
{"formula": "SnO2", "space_group": "P4_2/mnm", "property": "the optical frequencies, with the atoms that move in each", "method": {"name": "lattice dynamics at Γ, starting from the crystal as relaxed in B3LYP", "program": "our DFT code", "run_in": "B3LYP", "as_run": ["Our DFT code calculated the vibrations at Γ by perturbation theory in B3LYP, for the relaxed crystal."], "in_general": "The harmonic frequencies at the zone centre of the primitive cell are calculated in the ground state's own method and magnetic order, for a metal or an insulator. They leave out the longitudinal shift, anharmonicity and the rest of the zone, so they can't show that a crystal is stable. Against 15 or more crystals' measurements, r²SCAN's and HSE06's highest frequency was typically 2 or 3% off, more if soft. Our DFT code gives the force constants, or VASP the forces on displaced atoms, from which our own scripts take them. The scripts impose the crystal's symmetry and the acoustic sum rule, and find the modes."}, "notes": ["Our DFT code calculated the vibrations at Γ by perturbation theory in B3LYP, for the relaxed crystal."], "values": {"lowest_optical_vibration_at_Γ_in_cm⁻¹": 136, "highest_vibration_at_Γ_without_the_longitudinal_shift_in_cm⁻¹": 748}, "structure": {"cell": {"a": 4.801, "c": 3.215}, "sites": [["Sn", "2a", 0, 0, 0], ["O", "4f", 0.3063, 0.3063, 0]], "relaxed_in": "B3LYP", "starting_structure": "a measured one from the Crystallography Open Database"}, "notes_on_the_results": {"notes": ["Optical vibrations at Γ in cm⁻¹, each with the element that has the largest share of its kinetic energy: 136 (100% O), 151 (93% Sn), 248 (×2, 68% O), 276 (×2, 82% Sn), 382 (100% O), 444 (79% O), 451 (×2, 100% O), 548 (93% O), 573 (×2, 93% O), 602 (100% O), 748 (100% O). In a polar crystal these are the transverse frequencies.", "Each element's frequency in cm⁻¹, if one of its atoms moved in every primitive cell, all in step, with the other atoms held, as a root mean square over sites and directions: Sn 222 and O 470. That leaves out the forces between an atom and its own copies, the nearest 3.2 Å away, so an atom that moved alone could be far faster. The root mean square of all the frequencies at Γ, with the three acoustic ones as zero, is 404 cm⁻¹."]}, "run_times": {"this_calculation": ["Our DFT code, B3LYP DFPT Γ-point phonons with their ground state (6 atoms, 250 k-points): 3.0 min on 16 vCPUs (Intel Xeon)."]}}